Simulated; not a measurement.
{"formula": "Rb3NiO3", "space_group": "Cmcm", "property": "altermagnetism and spin splitting", "method": {"name": "r²SCAN+U (U = 2.4 eV on Ni)", "program": "dft", "known_error": "Its classing of a given order agreed with a second analysis for all 137 antiferromagnets in our tests, so it is as sure as the calculated order and structure."}, "notes": ["These values belong to the calculated collinear order, which may well not be the real one, and another order would have others.", "In the calculated order, spins are opposed in half of the Ni–Ni pairs at 5.37 Å and in half at 5.56 Å. The real crystal's pattern can be another.", "The remaining notes are on the crystal's structure and ground state.", "In our tests on oxides, the gap in r²SCAN with a U missed measured ones by 0.5 eV on average, and was about as often too wide as too narrow.", "r²SCAN+U can choose the wrong magnetic order, or give one to a crystal that really has none."], "values": {"is_altermagnet": false, "largest_spin_moment_within_a_sphere_μB": 1.72}, "structure": {"cell": {"a": 9.236, "b": 11.271, "c": 5.789}, "sites": [["Rb", "4c", 0, 0.1063, 0.25], ["Rb", "8g", 0.2061, 0.3829, 0.25], ["Ni", "4c", 0, 0.7007, 0.25], ["O", "4c", 0, 0.8632, 0.25], ["O", "8g", 0.1731, 0.6392, 0.25]], "relaxed_in": "r²SCAN+U (U = 2.4 eV on Ni)", "starting_structure": "a calculated one from the Alexandria database"}, "ground_state": {"method": "r²SCAN+U", "program": "dft", "energy_above_hull_meV_per_atom": 30, "magnetic_order": "antiferromagnetic"}, "notes_on_the_results": {"notes": ["It isn't an altermagnet, since a translation takes one spin's atoms to the other's, which makes the two spins' bands the same at every k-point. None of the orders that were searched is one.", "The remaining notes are on the crystal's structure and ground state.", "The crystal lies 30 meV per atom above another structure of this formula, one built by analogy with a form of Rb₃MnO₃, in space group C2/m."]}}